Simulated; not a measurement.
{"formula": "NaAs4O6Br", "space_group": "Pnma", "property": "one free layer's structure and bands, and the energy to peel it off the crystal", "method": {"name": "r²SCAN+rVV10, with HSE06 for the gap that is marked so", "program": "dft", "known_error": "In our tests its exfoliation energies lay within the wide scatter of measurements for three crystals and 35% under the one measurement for a fourth, the gaps of 11 monolayers were on average a fifth narrower than tunnelling spectra give on a substrate (which itself narrows them), and the ionisation energies of three dichalcogenides were within 0.15 eV of the usual values on a substrate, so that with the narrow gaps their affinities came out 0.4 to 0.6 eV too large, while wide-gap BN's ionisation energy was 1.5 eV too small. Those tests were all without HSE06."}, "notes": ["X lies along the layer's a, and Y along its b.", "The layer's values leave out spin–orbit coupling.", "The layer was relaxed with about 14 Å of vacuum between its images, keeping its symmetry, and wasn't tested for distortions or unstable vibrations. Its cell is converged to about 0.3% by its stress, with any steps made between relaxations in fixed cells.", "The space group and the ground state are the bulk crystal's, as are the sizes of the errors in the later notes, though their warnings about the method hold for the layer too.", "The remaining notes are on the crystal's structure and ground state.", "The gap in r²SCAN+rVV10 is typically 20 to 30% too narrow, by our tests."], "caution": "Some of these results are doubtful; see the notes after them.", "values": {"exfoliation_energy_meV_per_Å2": 30.7, "exfoliation_energy_meV_per_atom": 54, "layer_band_gap_eV": 3.78, "layer_gap_is_direct": false, "layer_least_direct_gap_eV": 3.91, "layer_valence_top_at": "X", "layer_conduction_bottom_at": "a point 0.6 of the way from Γ to Y", "layer_band_gap_hse06_eV": 4.53, "layer_ionisation_energy_eV": 6.69, "layer_electron_affinity_eV": 2.91, "layer_magnetic_order": "none", "layer_thickness_between_outermost_nuclei_Å": 7.86, "layer_strain_when_freed_percent": -0.6, "layer_spacing_in_the_crystal_Å": 9.34, "shortest_contact_between_layers_Å": 3.22}, "structure": {"free_layer": {"layer_group_in_its_standard_setting": "p2_1/m11", "cell": {"a": 5.205, "b": 7.947, "gamma": 90.0}, "columns": ["element", "x", "y", "height_Å"], "atoms": [["Na", 0.25, 0.4053, -1.09], ["Na", 0.75, 0.5947, 1.09], ["As", 0.25, 0.0888, -3.353], ["As", 0.75, 0.2934, -3.151], ["As", 0.75, 0.6673, -2.138], ["As", 0.25, 0.8475, -0.833], ["As", 0.75, 0.1525, 0.833], ["As", 0.25, 0.3327, 2.138], ["As", 0.25, 0.7066, 3.151], ["As", 0.75, 0.9112, 3.353], ["O", 0.25, 0.8859, -2.591], ["O", 0.5018, 0.1704, -2.309], ["O", 0.9982, 0.1704, -2.309], ["O", 0.75, 0.4448, -1.811], ["O", 0.5026, 0.6931, -0.857], ["O", 0.9974, 0.6931, -0.857], ["O", 0.0026, 0.3069, 0.857], ["O", 0.4974, 0.3069, 0.857], ["O", 0.25, 0.5552, 1.811], ["O", 0.0018, 0.8296, 2.309], ["O", 0.4982, 0.8296, 2.309], ["O", 0.75, 0.1141, 2.591], ["Br", 0.25, 0.5014, -3.931], ["Br", 0.75, 0.4986, 3.931]], "relaxed_in": "r²SCAN+rVV10"}, "bulk_crystal": {"cell": {"a": 18.675, "b": 5.237, "c": 7.992}, "sites": [["Na", "4c", 0.0567, 0.25, 0.0942], ["As", "4c", 0.0449, 0.25, 0.6486], ["As", "4c", 0.1791, 0.25, 0.4069], ["As", "4c", 0.3337, 0.25, 0.7072], ["As", "4c", 0.3863, 0.25, 0.3304], ["O", "4c", 0.1389, 0.25, 0.61], ["O", "4c", 0.4051, 0.25, 0.5502], ["O", "8d", 0.0463, 0.5011, 0.8028], ["O", "8d", 0.1214, 0.0013, 0.3229], ["Br", "4c", 0.2156, 0.25, 0.0004]], "relaxed_in": "r²SCAN+rVV10", "starting_structure": "a measured one from the Crystallography Open Database"}}, "ground_state": {"method": "r²SCAN+rVV10", "program": "dft", "energy_above_hull_meV_per_atom": 0, "magnetic_order": "none"}, "notes_on_the_results": {"notes": ["Where the edges lie is less sure than the gap, since other valleys may come close.", "In HSE06, by the DFT code, at the same positions and without spin–orbit coupling, the layer's gap is 4.53 eV, indirect by 0.14 eV. The crystal's gap in HSE06 is 4.32 eV.", "The shortest contact between the crystal's layers is As–Br, which may be partly a chemical bond, unlike those in the van der Waals crystals of our tests."]}, "run_times": {"this_property": ["r²SCAN+rVV10 single point, 11 runs: from 6 s (24 atoms, 15 k-points, cell with vacuum) to 25 s (48 atoms, 30 k-points) on 16 vCPUs (AMD EPYC), summing to 3.2 min.", "r²SCAN+rVV10 relaxation in a fixed cell, 4 runs (24 atoms, 15 k-points, cell with vacuum): from 11 s (6 steps) to 22 s (8 steps) on 16 vCPUs (AMD EPYC), summing to 67 s.", "r²SCAN+rVV10 single point with band energies, 2 runs (24 atoms, 15 k-points, cell with vacuum): 16 s (bands at 30 k-points) and 35 s (bands at 45 k-points) on 16 vCPUs (AMD EPYC).", "HSE06 single point with band energies, 2 runs (8 k-points, bands at 4 k-points): 29 s (24 atoms, cell with vacuum) and 53 s (48 atoms) on 32 vCPUs.", "Together these used 2.1 vCPU-hours."]}}